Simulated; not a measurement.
{"formula": "LaAgOS", "space_group": "P4/nmm", "property": "electronic permittivity and Born charges", "method": {"name": "HSE06 perturbation theory, with the ions held, on the structure from r²SCAN", "program": "dft", "known_error": "In our tests of HSE06 on 19 crystals without moments, the electronic permittivity was typically 2% from the measured one, and at worst 35% too low."}, "notes": ["The indices and the reflectance, at normal incidence, hold well below the gap and above the vibrations, and the polarisability is by Clausius and Mossotti's relation. A single permittivity is a mean over directions, and the single index and the reflectance follow from the mean electronic permittivity. The principal indices are listed lowest first, and the birefringence is their spread.", "Tensors have x along a and y in the plane of a and b, and a Born tensor is that of the atom at its site's listed position, with a row for each direction of the field.", "The structure's stability wasn't tested in HSE06.", "The remaining notes are on the crystal's structure and ground state.", "r²SCAN puts Cu's and Ag's filled d levels too high, so such a compound's gap is typically 0.6 to 1.1 eV too narrow, and can close."], "values": {"electronic_permittivity": 5.85, "refractive_index": 2.42, "principal_refractive_indices": [2.366, 2.445, 2.445], "birefringence": 0.079, "reflectance_below_the_gap": 0.172, "electronic_polarisability_Å3_per_formula_unit": 11.1, "electronic_permittivity_tensor": [[5.98, 0, 0], [0, 5.98, 0], [0, 0, 5.6]], "born_charges_e": [{"site": "Ag", "mean": 1.02, "tensor": [[1.13, 0, 0], [0, 1.13, 0], [0, 0, 0.81]]}, {"site": "La", "mean": 4.54, "tensor": [[4.56, 0, 0], [0, 4.56, 0], [0, 0, 4.49]]}, {"site": "O", "mean": -3.12, "tensor": [[-3.07, 0, 0], [0, -3.07, 0], [0, 0, -3.24]]}, {"site": "S", "mean": -2.43, "tensor": [[-2.62, 0, 0], [0, -2.62, 0], [0, 0, -2.05]]}]}, "structure": {"origin_choice": 2, "cell": {"a": 4.069, "c": 9.099}, "sites": [["Ag", "2a", 0.75, 0.25, 0], ["La", "2c", 0.25, 0.25, 0.3646], ["O", "2b", 0.75, 0.25, 0.5], ["S", "2c", 0.25, 0.25, 0.8081]], "relaxed_in": "r²SCAN", "starting_structure": "a measured one from the Crystallography Open Database"}, "ground_state": {"method": "r²SCAN", "program": "dft", "energy_above_hull_meV_per_atom": 0, "magnetic_order": "none"}, "run_times": {"this_property": ["HSE06 single point (8 atoms, 32 k-points): 15 s on 16 vCPUs (AMD EPYC).", "HSE06 DFPT permittivity and Born charges with their ground state (8 atoms, 32 k-points, 128-point k-mesh for the field's response in a reduced basis, 18-point k-mesh for the exact exchange in that response): 3.3 min on 32 vCPUs (AMD EPYC).", "Together these used 1.8 vCPU-hours."]}}